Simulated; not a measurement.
{"formula": "PbSnTe2", "space_group": "R3m", "property": "point defect", "of": {"defect": "interstitial H"}, "method": {"name": "r²SCAN+rVV10 supercell at one k-point, searched from several starting structures in PBEsol, corrected for its size, and set against HSE06's band edges", "program": "VASP 6.6.1, with our DFT code for the band edges and the permittivity, and pydefect 0.10.1 for the correction", "known_error": "Hydrogen's levels were 0.07 eV from measured ones on average in eight semiconductors; formation energies were 0.5 eV off for Schottky and Frenkel pairs, nearly all in halides, and a like calculation of neutral oxygen vacancies was 0.8 eV off."}, "notes": ["Charges from +1 to −1 were calculated, in a supercell of 48 atoms whose images lie 12.2 Å apart. There, at one mean-value k-point, away from Γ, VASP relaxed 13 defect structures with PBEsol, and then, with r²SCAN+rVV10, the best at each charge that the defect held. A relaxation stops, often at its first step in the second functional, once it is predicted to gain under 4 meV more in the first or 8 meV in the second, and that gain is counted. One that runs out of steps may have up to 50 meV left. The size correction (after Kumagai and Oba) uses a static permittivity of 37 to 45 by axis.", "H₂ is taken as no richer than at 1000 K and 1 bar, and all else is at 0 K.", "Only its likeliest places were calculated, so a lower one may have been missed. Only the nearest neighbours are listed, so longer bonds may be left out.", "The remaining notes are on the crystal's structure and ground state.", "Without spin–orbit coupling, the gap in r²SCAN+rVV10 of a compound of Pb, Bi or Po can be far wider than the real one, as it is in PbTe and Bi₂Te₃.", "With spin–orbit coupling a gap in r²SCAN+rVV10 is usually too narrow, so it needn't be nearer the real one than the gap without."], "caution": "Some of these results are doubtful; see the notes after them.", "values": {"host_band_gap_eV": 0.53, "stable_charges": [0, -1], "further_charges_may_be_stable": true, "transition_levels": [{"charges": "0/-1", "above_valence_band_eV": null, "below_conduction_band_eV": null}], "formation_energy_with_fermi_level_at_valence_band_top_eV": {"+1": 1.67, "0": null, "-1": 1.22}, "formation_energy_with_fermi_level_in_mid_gap_eV": 0.96, "growth_for_these_energies": {"favours_the_defect": "most", "chemical_potentials_from_elements_at_0_K_eV": {"H": -0.71}, "in_equilibrium_with": ["H₂ gas at 1000 K and 1 bar"]}}, "structure": {"cell": {"a": 4.42, "c": 24.235}, "sites": [["Pb", "3a", 0, 0, 0], ["Sn", "3a", 0, 0, 0.172], ["Te", "3a", 0, 0, 0.5937], ["Te", "3a", 0, 0, 0.7713]], "relaxed_in": "r²SCAN+rVV10", "starting_structure": "a calculated one from the Alexandria database"}, "ground_state": {"method": "r²SCAN+rVV10", "program": "our DFT code", "energy_above_hull_meV_per_atom": 58, "magnetic_order": "none"}, "notes_on_the_results": {"notes": ["Aligned by the mean electrostatic potential, HSE06's valence-band top lies 0.09 eV below r²SCAN+rVV10's, and its conduction-band bottom 0.10 eV above r²SCAN+rVV10's, whose gap is 0.34 eV with the supercell's settings. Spin–orbit coupling is left out, and may narrow that gap by up to about 1 eV. Unless it is said below, a deep level stays put while those edges move, so its depth changes by that edge's shift.", "The level (0/−1) isn't settled: at a charge of 0, not every starting structure settled in the search for a distortion that traps its hole. It isn't known whether the defect can turn positive.", "At a charge of −1, it has 3 Pb at 2.17 to 2.36 Å.", "At a charge of +1 it or the atoms near it can rearrange, but the best such structure that was found misses being stable by 0.45 eV where it comes nearest: it has 1 Te at 1.71 Å.", "These further numbers aren't settled. A state at a charge of 0 isn't counted, since some of the charge is in a band. If it is counted, then by r²SCAN+rVV10's own states, at +1, 0 and −1, (0/−1) lies 0.87 eV inside the valence band. A carrier in a wide orbital is counted from its band edge there, and moves with it from r²SCAN to HSE06. The energy of so spread an electron depends on the cell. At its one k-point, the perfect crystal's lowest empty level lies 0.02 eV above the conduction-band bottom.", "These numbers aren't settled, and are only for information. With the Fermi level at the valence-band top, the formation energy came out at 1.22 eV or less at a charge of 0. A bound isn't a run's energy, but that of the next charge with a weakly bound carrier added.", "The remaining notes are on the crystal's structure and ground state.", "Another structure of this formula, one from the Materials Project in space group R-3m, lies 53 meV per atom below the crystal."]}, "run_times": {"this_property": ["Our DFT code, r²SCAN single point, 2 runs (4 atoms): 5 s (75 k-points) and 8 s (338 k-points) on 4 vCPUs (AMD EPYC).", "Our DFT code, r²SCAN single point with band energies, 5 runs (4 atoms, 196 k-points): from 5 s (bands at 4 k-points) to 13 s (bands at 99 k-points) on 4 vCPUs (AMD EPYC), summing to 41 s.", "Our DFT code, HSE06 single point with band energies (4 atoms, 108 k-points, bands at 9 k-points): 86 s on 16 vCPUs (AMD EPYC).", "Our DFT code, r²SCAN DFPT Γ-point phonons, permittivity and Born charges with their ground state (4 atoms, 196 k-points, 784-point k-mesh for the density and further k-points of its own for the field's response): 44 s on 16 vCPUs (AMD EPYC).", "pydefect, finite-size charge corrections, 13 runs: 2 to 3 s each on 4 vCPUs (AMD EPYC), summing to 38 s.", "Its runs, timed or not, include those on the perfect crystal, and any on an element, but not those behind its hull of competing phases."]}}